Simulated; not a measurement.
{"material": "amorphous B₄₅Si₃₉H₁₆ at 1.946 g/cm³", "nominal_atomic_percent": {"B": 45.0, "H": 16.0, "Si": 39.0}, "how_its_cells_were_made": "Learned potentials (NEPs) cooled 6 melts of about 113 atoms (starting temperature 2200 to 2600 K) at 4.9 to 20 K/ps, at the stated density. Of several coolings of each, the amorphous one of lowest energy was annealed by the learned potential PET-MAD. The amorphous ones were 6 from NEP89. VASP, in r²SCAN+rVV10 without spin, then relaxed each glass's atoms at 0 K. Springs hindered gas molecules from forming while it was hot. The density is an input. So fast a quench leaves far more dangling bonds than a real film has, and the composition may really crystallise or unmix.", "cell": "Number 3 of 6. One cell's values scatter about the glass's.", "atoms_in_the_cell": {"B": 52, "H": 18, "Si": 45}, "structure": {"method": "A learned potential's quench, last relaxed in r²SCAN+rVV10 by our DFT code.", "cubic_cell_side_angstrom": 11.631, "positions_angstrom": {"B": [[11.16, 7.12, 3.7], [9.25, 9.13, 7.49], [9.87, 6.2, 1.34], [9.12, 6.13, 6.88], [5.57, 2.17, 0.13], [10.36, 0.78, 5.51], [8.6, 4.76, 3.8], [0.54, 7.5, 4.94], [1.47, 6.73, 7.92], [1.14, 2.6, 5.17], [1.7, 9.24, 9.46], [7.44, 5.91, 3.21], [3.8, 8.53, 5.58], [5.87, 0.47, 0.55], [10.15, 7.43, 7.32], [9.64, 1.2, 3.98], [2.52, 7.94, 10.35], [0.86, 8.4, 10.79], [4.92, 0.11, 1.97], [11.6, 8.83, 9.38], [11.46, 6.18, 2.24], [11.54, 1.48, 4.24], [9.54, 7.8, 3.66], [0.55, 4.32, 5.17], [4.49, 2.82, 1.36], [11.36, 7.19, 10.18], [8.6, 7.17, 2.29], [8.87, 1.64, 5.59], [5.49, 1.09, 3.3], [5.21, 2.8, 2.96], [10.44, 7.62, 2.22], [0.01, 3.3, 4.04], [4.02, 1.56, 2.47], [8.51, 7.51, 7.87], [10.5, 2.45, 2.97], [4.24, 1.17, 0.74], [11.48, 7.29, 8.4], [2.39, 6.4, 9.43], [6.69, 0.45, 2.17], [8.56, 5.43, 2.12], [7.13, 8.85, 5.48], [1.05, 8.5, 8.01], [10.19, 1.95, 6.83], [7.49, 8.83, 7.22], [8.21, 10.02, 6.22], [6.83, 2.12, 2.74], [2.6, 7.96, 8.59], [6.19, 3.15, 1.48], [0.68, 5.97, 9.32], [0.21, 1.43, 6.12], [7.04, 1.7, 1.01], [1.33, 6.71, 10.86]], "H": [[4.62, 5.08, 6.6], [2.07, 10.38, 9.53], [3.24, 5.57, 9.47], [0.66, 9.09, 0.21], [3.33, 0.85, 0.04], [0.88, 0.61, 6.69], [2.24, 11.07, 2.11], [2.3, 2.35, 5.0], [5.57, 2.59, 10.65], [0.62, 0.72, 3.65], [6.03, 11.3, 11.32], [4.96, 3.58, 3.82], [3.46, 8.2, 11.04], [2.95, 1.51, 2.99], [8.13, 1.79, 0.52], [4.43, 10.67, 2.15], [7.92, 7.88, 1.58], [3.58, 3.62, 1.01]], "Si": [[7.97, 7.04, 9.74], [8.96, 4.08, 10.78], [5.3, 6.15, 7.38], [3.88, 5.28, 1.41], [2.75, 7.86, 2.46], [5.74, 8.07, 0.45], [1.56, 9.91, 2.73], [5.33, 6.15, 3.2], [5.5, 5.86, 11.44], [10.73, 1.71, 1.03], [0.11, 3.34, 6.84], [7.28, 4.64, 0.82], [7.44, 0.35, 6.18], [5.04, 8.41, 2.58], [8.57, 10.76, 10.69], [1.63, 6.16, 1.2], [5.35, 9.42, 4.73], [7.85, 1.01, 9.39], [5.99, 9.45, 8.41], [6.31, 5.38, 9.32], [9.84, 11.13, 1.0], [8.32, 2.79, 3.91], [9.39, 4.18, 7.67], [10.12, 10.17, 9.02], [10.19, 10.45, 5.85], [3.43, 6.74, 4.64], [10.75, 2.43, 10.43], [1.49, 6.02, 5.88], [9.78, 6.3, 11.0], [7.0, 9.05, 10.49], [7.62, 3.39, 9.02], [11.25, 9.36, 1.59], [11.51, 4.17, 9.0], [6.1, 0.12, 8.24], [8.47, 11.36, 2.91], [5.27, 1.62, 6.75], [10.06, 0.95, 8.62], [8.67, 9.46, 4.25], [4.2, 8.23, 7.51], [7.21, 6.96, 6.33], [9.12, 6.3, 4.92], [11.58, 8.74, 6.39], [10.52, 4.73, 3.23], [2.04, 8.89, 4.74], [5.38, 0.13, 5.0]]}}, "density": {"method": "It's an input.", "g_per_cm3": 1.95}, "pressure": {"method": "The static pressure at that density, in r²SCAN+rVV10 by our DFT code.", "known_error": "It was within 1.5 GPa of VASP's in 19 films. It depends on the quench, and isn't a prediction of a deposited film's stress.", "gpa": -0.2}, "thermal_conductivity": {"method": "Calculated by the harmonic theory of Allen and Feldman, in r²SCAN+rVV10 without spin, by our plane-wave PAW DFT code. That relaxed the cell's atoms again at its volume, to 0.003 eV/Å, and found its force constants by perturbation theory, at 500 eV and the k-point (¼, ¼, ¼). They were interpolated to 4×4×4 wavevectors. The long-ranged forces of the Born charges are left out in this cell, where the filled and empty levels at that k-point, which may be a defect's, lie within 0.5 eV, and the levels there are smeared by 0.05 eV. A mode's diffusivity sums its couplings to the others by the heat flux, and we gave that sum's delta function a Gaussian's standard deviation of 1.5 meV, which is four spacings of the lower half of the modes. The modes have Bose–Einstein statistics, and the structure is frozen at every temperature. Anharmonicity, the long free paths of sound waves, any electrons' heat and a film's interfaces are left out.", "known_error": "It failed its check, and can read far too low. For 17 films of silicon nitride, silicon and carbon at room temperature, it gave a median 0.7 of the measured value, and 0.4 to 1.0 for eight in ten. It told them apart no better than one constant does. Hydrogenated silicon came out at a third of the measured value, and a bulk diamond-like carbon at under a tenth. Three carbon films read 0.8 to 1.5 at room temperature, and 0.4 to 0.9 at 100 K.", "at_300_k_w_per_m_k": 0.508, "along_x_y_and_z_at_300_k_w_per_m_k": [0.413, 0.518, 0.595], "by_temperature_w_per_m_k": {"100 K": 0.278, "150 K": 0.381, "200 K": 0.443, "250 K": 0.483, "300 K": 0.508, "400 K": 0.538, "500 K": 0.554, "600 K": 0.563}}, "run_times": ["r²SCAN+rVV10 relaxation, perturbation theory and Allen–Feldman sums in our DFT code (115 atoms): 661 s on 16 vCPUs (AMD EPYC)."]}